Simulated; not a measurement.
{"material": "Sn(100) on AlF₃(01−12) (rhombohedral trifluoride structure)", "family": "metal films on oxides and halides", "design": {"metal": "Sn(100)", "substrate": "AlF3(01-12)"}, "interface": "Sn(100) on AlF₃(01−12) (rhombohedral trifluoride structure)", "metal_structure": "β-tin", "model": "A clean film on a clean face, at 0 K. It is strained to a common cell with at least six of its atoms to a layer, and never to a smaller one or a multiple of that, even where the two lattices match, so it usually meets the face at many different sites. The work of adhesion is the work to part them, or twice the metal's surface energy if that is less. The contact angle follows from it by the Young–Dupré equation.", "method": "r²SCAN+rVV10 with PAW at 450 eV, in the DFT code. The learned potential PET-MAD searched for the face's reconstruction and the film's placing, and DFT relaxed the lowest that it found, with the ceramic's lower half held and the film's outer layers rigid. There is no dipole correction. Each material's crystal and surface energy, and an insulator's band edges, were calculated once beforehand, and aren't among this design's timed runs.", "check_against_measurements": {"summary": "The work of adhesion was compared with published wetting, mostly read at second hand (Harding 1970, Ogino 1973, Li 1992, Gladkikh 2015, and others). Nearly all is of liquid drops, whose works were divided by 0.78, the median ratio of the liquids' measured tensions to the calculated surface energies. On 46 pairs, changes were 0.73 J/m² off, against 0.84 for predicting none, but changes of substrate alone were no better than predicting none, and Fe, Co and Ni on silica came out about 1 J/m² too low. So the least change is supported only for a change of metal. A single contact angle, fitted to all pairs, does better, at 0.60. Pairs that reacted in the laboratory were left out, though some are allowed here, such as Ti on MgO. The angle was not scored, and the height and the barrier are unchecked. Three pairs that were found later, on Y₂O₃ and BaTiO₃, were missed by 0.4 to 0.6 J/m², and leave those figures nearly as they are. Only 16 of the listed crystals were compared, so the rest are unchecked, as are films of Sb, Bi and compounds.", "properties": {"work of adhesion": {"bar": "missed, with an error in a change of 0.73 J/m² where at most 0.45 was allowed, and 73% of signs right where 80% were needed", "least_change_taken_as_resolved": "0.8 J/m²"}}, "failed": {"a work of adhesion's change between two substrates": "an error in a change of 0.68 J/m², against a bar of 0.45 and 0.60 for predicting no change"}}, "warnings": ["This face is polar, so half of its outermost plane was moved to the slab's other side. A real one may be compensated otherwise."], "work_of_adhesion_J_per_m2": 0.22, "work_to_part_J_per_m2": 0.22, "work_to_part_before_sides_relax_J_per_m2": 0.23, "work_to_part_by_PET_MAD_J_per_m2": 0.22, "contact_angle_degrees": 129, "metal_surface_energy_J_per_m2": 0.59, "ceramic_surface_energy_mean_of_both_faces_J_per_m2": 1.2, "first_layer_above_highest_ceramic_atom_angstrom": 2.83, "first_layer_to_nearest_ceramic_atom": {"Sn–F": {"least_angstrom": 2.9, "mean_angstrom": 3.44}, "Sn–Al": {"least_angstrom": 4.51, "mean_angstrom": 4.77}}, "in_the_top_angstrom_of_a_cell_of_the_bare_face": "1 F", "area_angstrom2": 96.1, "film_principal_strains": [0.043, -0.0048], "angle_as_laid_between_film_shortest_in_plane_bond_and_face_shortest_repeat_degrees": 4.6, "k_mesh": [4, 2, 1], "electron_barrier_with_HSE06_edges_eV": 1.41, "ceramic_HSE06_gap_on_its_mesh_eV": 10.71, "barrier_range_over_the_middle_atoms_eV": 1.2, "barrier_definition": "The bulk's HSE06 conduction edge, lined up on the electrostatic potential at the slab's middle atoms, less the slab's r²SCAN+rVV10 Fermi level. The range is the span of those atoms' line-ups. That span is between single sites of a thin, relaxed slab, and isn't the mean's error. In 173 test designs the innermost atoms alone moved the mean by at most about 0.25 eV.", "bulk_HSE06_and_r2SCAN_edges_seconds_on_16_CPUs": 45, "crystals": ["AlF₃ is indexed in R-3c, with a = 4.802 Å, c = 12.491 Å, as DFT relaxed it. It started from the Crystallography Open Database's entry 1000467, which PET-MAD relaxed first."], "structure_relaxed_by_PET_MAD": {"cell_angstrom": [[4.802, 5.002, 0.0], [-9.603, 10.004, 0.0], [0.0, 0.0, 32.903]], "elements": ["F", "F", "F", "F", "F", "F", "F", "F", "F", "F", "F", "F", "Al", "Al", "Al", "Al", "Al", "Al", "Al", "Al", "F", "F", "F", "F", "F", "F", "F", "F", "F", "F", "F", "F", "F", "F", "F", "F", "F", "F", "F", "F", "F", "F", "F", "F", "Al", "Al", "Al", "Al", "Al", "Al", "Al", "Al", "F", "F", "F", "F", "F", "F", "F", "F", "F", "F", "F", "F", "F", "F", "F", "F", "F", "F", "F", "F", "F", "F", "F", "F", "Al", "Al", "Al", "Al", "Al", "Al", "Al", "Al", "F", "F", "F", "F", "F", "F", "F", "F", "F", "F", "F", "F", "Sn", "Sn", "Sn", "Sn", "Sn", "Sn", "Sn", "Sn", "Sn", "Sn", "Sn", "Sn", "Sn", "Sn", "Sn", "Sn", "Sn", "Sn", "Sn", "Sn", "Sn", "Sn", "Sn", "Sn", "Sn", "Sn", "Sn", "Sn", "Sn", "Sn", "Sn", "Sn", "Sn", "Sn", "Sn", "Sn", "Sn", "Sn", "Sn", "Sn"], "positions_angstrom": [[-1.917, 7.201, 5.5], [-6.719, 7.201, 5.5], [-6.719, 12.204, 5.5], [-1.917, 2.199, 5.5], [-3.512, 5.631, 6.813], [-3.512, 10.633, 6.813], [-8.314, 10.633, 6.813], [1.29, 5.631, 6.813], [-3.908, 8.175, 6.856], [-3.908, 13.177, 6.856], [0.893, 3.173, 6.856], [0.893, 8.175, 6.856], [-4.8, 9.586, 7.382], [-4.8, 14.588, 7.382], [0.002, 4.584, 7.382], [0.002, 9.586, 7.382], [-2.433, 7.102, 7.082], [-2.433, 12.104, 7.082], [-7.235, 12.104, 7.082], [2.368, 7.102, 7.082], [-1.445, 8.598, 7.564], [-6.246, 8.598, 7.564], [3.357, 3.596, 7.564], [-1.445, 3.596, 7.564], [-1.032, 5.992, 7.54], [-1.032, 10.994, 7.54], [-5.834, 10.994, 7.54], [3.769, 5.992, 7.54], [-2.861, 7.006, 8.924], [-2.861, 12.009, 8.924], [-7.662, 12.009, 8.924], [1.941, 7.006, 8.924], [-4.255, 9.516, 9.027], [-9.056, 9.516, 9.027], [0.547, 4.514, 9.027], [-4.255, 4.514, 9.027], [-0.957, 7.931, 10.357], [-5.759, 7.931, 10.357], [-5.759, 12.933, 10.357], [-0.957, 2.928, 10.357], [-1.443, 5.43, 10.357], [-1.443, 10.432, 10.357], [-6.245, 10.432, 10.357], [3.358, 5.43, 10.357], [-2.401, 6.913, 10.707], [-2.401, 11.916, 10.707], [-7.202, 11.916, 10.707], [2.401, 6.913, 10.707], [-4.802, 9.414, 10.707], [-4.802, 14.417, 10.707], [-0.0, 4.412, 10.707], [0.0, 9.414, 10.707], [-3.363, 8.378, 11.117], [-3.364, 13.38, 11.119], [1.438, 3.376, 11.116], [1.437, 8.378, 11.119], [-3.829, 5.889, 11.12], [-3.829, 10.892, 11.118], [-8.631, 10.891, 11.12], [0.972, 5.89, 11.118], [-0.476, 9.319, 12.532], [-5.277, 9.318, 12.529], [-5.277, 14.319, 12.532], [-0.474, 4.316, 12.531], [-1.818, 6.807, 12.407], [-1.818, 11.811, 12.408], [-6.62, 11.811, 12.407], [2.983, 6.808, 12.407], [-3.424, 5.308, 13.943], [-3.42, 10.314, 13.924], [-8.224, 10.311, 13.938], [1.38, 5.313, 13.932], [-3.853, 7.705, 13.892], [-3.853, 12.714, 13.912], [0.949, 2.704, 13.897], [0.947, 7.711, 13.904], [-4.841, 9.215, 14.325], [-4.849, 14.22, 14.326], [-0.042, 4.213, 14.33], [-0.048, 9.215, 14.326], [-2.393, 6.73, 14.025], [-2.39, 11.732, 14.027], [-7.193, 11.732, 14.026], [2.41, 6.732, 14.026], [-1.523, 8.145, 14.609], [-6.32, 8.143, 14.608], [-6.321, 13.146, 14.612], [-1.522, 3.143, 14.608], [-1.108, 5.697, 14.656], [-1.108, 10.696, 14.663], [-5.908, 10.698, 14.654], [3.695, 5.697, 14.657], [-4.356, 9.112, 15.948], [-4.365, 14.128, 15.961], [0.442, 4.108, 15.952], [0.44, 9.108, 15.96], [1.346, 6.258, 18.842], [0.391, 9.245, 18.713], [-5.358, 7.216, 18.784], [-6.328, 10.225, 18.792], [2.306, 3.23, 18.801], [-0.556, 2.184, 18.79], [-1.51, 5.203, 18.759], [-2.481, 8.216, 18.804], [-3.45, 11.229, 18.822], [-4.403, 14.204, 18.718], [-0.019, 0.546, 21.527], [-0.985, 3.555, 21.511], [-1.941, 6.547, 21.491], [-2.902, 9.56, 21.535], [-3.87, 12.568, 21.541], [1.795, 4.869, 21.542], [0.824, 7.895, 21.544], [-4.929, 5.876, 21.526], [-5.892, 8.872, 21.524], [-6.848, 11.874, 21.512], [1.478, 5.855, 24.47], [0.518, 8.856, 24.47], [-5.244, 6.855, 24.47], [-6.204, 9.856, 24.47], [2.439, 2.853, 24.47], [-0.682, 2.603, 24.47], [-1.643, 5.604, 24.47], [-2.603, 8.606, 24.47], [-3.563, 11.607, 24.47], [-4.524, 14.608, 24.47], [0.038, 0.352, 27.403], [-0.922, 3.354, 27.403], [-1.883, 6.355, 27.403], [-2.843, 9.356, 27.403], [-3.803, 12.358, 27.403], [1.718, 5.104, 27.403], [0.758, 8.106, 27.403], [-5.004, 6.105, 27.403], [-5.964, 9.106, 27.403], [-6.924, 12.107, 27.403]]}, "structure_relaxed_by_DFT": {"cell_angstrom": [[4.802, 5.002, 0.0], [-9.603, 10.004, 0.0], [0.0, 0.0, 32.903]], "elements": ["F", "F", "F", "F", "F", "F", "F", "F", "F", "F", "F", "F", "Al", "Al", "Al", "Al", "Al", "Al", "Al", "Al", "F", "F", "F", "F", "F", "F", "F", "F", "F", "F", "F", "F", "F", "F", "F", "F", "F", "F", "F", "F", "F", "F", "F", "F", "Al", "Al", "Al", "Al", "Al", "Al", "Al", "Al", "F", "F", "F", "F", "F", "F", "F", "F", "F", "F", "F", "F", "F", "F", "F", "F", "F", "F", "F", "F", "F", "F", "F", "F", "Al", "Al", "Al", "Al", "Al", "Al", "Al", "Al", "F", "F", "F", "F", "F", "F", "F", "F", "F", "F", "F", "F", "Sn", "Sn", "Sn", "Sn", "Sn", "Sn", "Sn", "Sn", "Sn", "Sn", "Sn", "Sn", "Sn", "Sn", "Sn", "Sn", "Sn", "Sn", "Sn", "Sn", "Sn", "Sn", "Sn", "Sn", "Sn", "Sn", "Sn", "Sn", "Sn", "Sn", "Sn", "Sn", "Sn", "Sn", "Sn", "Sn", "Sn", "Sn", "Sn", "Sn"], "positions_angstrom": [[-1.917, 7.201, 5.5], [-6.719, 7.201, 5.5], [-6.719, 12.204, 5.5], [-1.917, 2.199, 5.5], [-3.512, 5.631, 6.813], [-3.512, 10.633, 6.813], [-8.314, 10.633, 6.813], [1.29, 5.631, 6.813], [-3.908, 8.175, 6.856], [-3.908, 13.177, 6.856], [0.893, 3.173, 6.856], [0.893, 8.175, 6.856], [-4.8, 9.586, 7.382], [-4.8, 14.588, 7.382], [0.002, 4.584, 7.382], [0.002, 9.586, 7.382], [-2.433, 7.102, 7.082], [-2.433, 12.104, 7.082], [-7.235, 12.104, 7.082], [2.368, 7.102, 7.082], [-1.445, 8.598, 7.564], [-6.246, 8.598, 7.564], [3.357, 3.596, 7.564], [-1.445, 3.596, 7.564], [-1.032, 5.992, 7.54], [-1.032, 10.994, 7.54], [-5.834, 10.994, 7.54], [3.769, 5.992, 7.54], [-2.861, 7.006, 8.924], [-2.861, 12.009, 8.924], [-7.662, 12.009, 8.924], [1.941, 7.006, 8.924], [-4.255, 9.516, 9.027], [-9.056, 9.516, 9.027], [0.547, 4.514, 9.027], [-4.255, 4.514, 9.027], [-0.957, 7.931, 10.357], [-5.759, 7.931, 10.357], [-5.759, 12.933, 10.357], [-0.957, 2.928, 10.357], [-1.443, 5.43, 10.357], [-1.443, 10.432, 10.357], [-6.245, 10.432, 10.357], [3.358, 5.43, 10.357], [-2.401, 6.913, 10.707], [-2.401, 11.916, 10.707], [-7.202, 11.916, 10.707], [2.401, 6.913, 10.707], [-4.802, 9.414, 10.707], [-4.802, 14.417, 10.707], [0.0, 4.412, 10.707], [0.0, 9.414, 10.707], [-3.357, 8.387, 11.064], [-3.358, 13.389, 11.065], [1.445, 3.384, 11.064], [1.444, 8.387, 11.065], [-3.837, 5.898, 11.064], [-3.837, 10.901, 11.063], [-8.638, 10.9, 11.065], [0.965, 5.899, 11.063], [-0.455, 9.323, 12.487], [-5.255, 9.32, 12.486], [-5.256, 14.323, 12.487], [-0.455, 4.318, 12.485], [-1.854, 6.812, 12.394], [-1.854, 11.814, 12.394], [-6.654, 11.815, 12.393], [2.948, 6.812, 12.393], [-3.419, 5.328, 13.876], [-3.417, 10.33, 13.866], [-8.22, 10.33, 13.872], [1.383, 5.328, 13.865], [-3.836, 7.727, 13.85], [-3.838, 12.731, 13.858], [0.965, 2.725, 13.848], [0.963, 7.728, 13.85], [-4.821, 9.226, 14.324], [-4.825, 14.23, 14.318], [-0.021, 4.223, 14.324], [-0.023, 9.225, 14.319], [-2.387, 6.741, 14.048], [-2.388, 11.742, 14.05], [-7.189, 11.744, 14.047], [2.412, 6.741, 14.047], [-1.494, 8.158, 14.561], [-6.296, 8.156, 14.561], [-6.295, 13.16, 14.562], [-1.496, 3.154, 14.56], [-1.09, 5.695, 14.599], [-1.091, 10.694, 14.606], [-5.892, 10.697, 14.598], [3.709, 5.693, 14.602], [-4.299, 9.128, 15.905], [-4.297, 14.136, 15.907], [0.504, 4.123, 15.903], [0.509, 9.119, 15.906], [1.336, 6.29, 18.732], [0.371, 9.316, 18.806], [-5.382, 7.295, 18.767], [-6.356, 10.285, 18.705], [2.298, 3.28, 18.687], [-0.535, 2.137, 18.77], [-1.502, 5.151, 18.696], [-2.446, 8.154, 18.7], [-3.417, 11.153, 18.724], [-4.37, 14.129, 18.802], [-0.036, 0.602, 21.497], [-0.998, 3.59, 21.442], [-1.959, 6.575, 21.394], [-2.912, 9.579, 21.426], [-3.864, 12.569, 21.467], [1.802, 4.854, 21.424], [0.843, 7.828, 21.491], [-4.933, 5.865, 21.491], [-5.891, 8.869, 21.439], [-6.843, 11.87, 21.392], [1.481, 5.852, 24.397], [0.52, 8.853, 24.397], [-5.241, 6.852, 24.397], [-6.202, 9.854, 24.397], [2.441, 2.85, 24.397], [-0.68, 2.6, 24.397], [-1.64, 5.602, 24.397], [-2.6, 8.603, 24.397], [-3.561, 11.604, 24.397], [-4.521, 14.606, 24.397], [0.04, 0.349, 27.331], [-0.92, 3.351, 27.331], [-1.88, 6.352, 27.331], [-2.841, 9.353, 27.331], [-3.801, 12.355, 27.331], [1.721, 5.102, 27.331], [0.761, 8.103, 27.331], [-5.001, 6.102, 27.331], [-5.962, 9.103, 27.331], [-6.922, 12.104, 27.331]]}, "run_times": ["search of a film's placings with PET-MAD (136 atoms): 86 s on 16 vCPUs (AMD EPYC).", "r²SCAN+rVV10 relaxation of a slab, 5 runs (40 to 136 atoms): 34 to 223 s each on 16 vCPUs (AMD EPYC).", "r²SCAN+rVV10 levels of a slab (136 atoms): 65 s on 16 vCPUs (AMD EPYC)."]}